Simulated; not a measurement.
{"title": "Selective deposition: binding and first reactions of RuO₄ [ruthenium tetroxide] on a disordered RuO₂ layer on Ru(0001), with 3.8 OH per nm² (a model of ruthenium's native oxide)", "notation": "A star marks what is bound to the surface. ·H marks a molecule or ligand that has taken up a hydrogen.", "series": [{"series": "Selective deposition: RuO₄ [ruthenium tetroxide] on each surface", "what_changes": "the surface"}, {"series": "Selective deposition: each precursor on a disordered RuO₂ layer on Ru(0001), with 3.8 OH per nm² (a model of ruthenium's native oxide)", "what_changes": "the precursor"}], "method": {"slab": "The slab has 3 atomic layers of the metal, of which the lowest is held at the bulk's places, under 16 formula units of RuO₂ that a learned potential cooled from 1400 K. r²SCAN+rVV10 chose the places of three split water molecules, and then relaxed shaken forms and the potential's annealed ones, until 60 further shakes gained under 0.02 eV. For this record DFT relaxed all but the 25 held atoms of the slab's 132 (Ru₉₁H₆O₃₅), in a periodic cell of 13.49 by 13.49 Å at 120° (1.57 nm²) that is 27.5 Å high.", "dft": "Plane-wave PAW DFT, with a cutoff of 540 eV (around which the plane waves fade out), the single k-point (0.25, 0.25), Gaussian smearing of 0.2 eV and a dipole correction. Each gas is one molecule in a box, at the same cutoff. Structures were converged on r²SCAN+rVV10's own forces, to 0.03 eV/Å unless a doubt says otherwise, by our optimiser, in which a learned potential only chooses the next point. Each energy is then a single point with a search for lower electronic states, magnetic ones included. The values in optB88-vdW, rev-vdW-DF2 and RPBE are such single points on r²SCAN+rVV10's structures, and not those methods' own minima or saddles. RPBE has no dispersion term, so can put a state that dispersion binds, as it does a large adsorbed molecule, far too high.", "search_for_poses": "Poses of the whole molecule were proposed by the learned potential PET-MAD-S 1.6.0, the learned potential PET-OMat-S 1.0.0 and another learned potential, from 288 starts and by brief heating. DFT relaxed 7 of the lowest. The bound state is the lowest that stayed whole, of those and of the reactions' own starts, and a lower one may exist.", "search_for_reactions": "The sorts of reaction were chosen by rule, from the molecule's groups and the face's sites. Each was searched with the potential PET-MAD (PET-MAD-S 1.6, learned from r²SCAN without spin), with D3(BJ) added, from many docked starts at a few sites of each kind and from the lowest poses, by climbing from half-made bonds and by driving them. DFT followed the likeliest paths of the likeliest sorts, going by their tops and by how firmly their products are held. A product is its own path's, and a lower one may lie at another site. A saddle has a negative curvature in DFT, and was followed down on both sides. No barrier was searched for between the gas, the bound state and a path's own start. A lower path, or another reaction altogether, may exist.", "warnings": "The optimiser's points go through the program's interface for dynamics, which can warn of a trajectory's energy whenever the search jumps to an unrelated structure. A real change of electronic state at a given structure shows against its single point, and is then listed as a doubt.", "states": "All of these are r²SCAN+rVV10's, unless a key names another method. An atom's number is its place in the cell, and a bonded neighbour is any atom within about 1.3 times the sum of the covalent radii, which at a saddle can be a mere contact. Energies count from the surface before the step, with any arriving gas far away. An imaginary wavenumber is from DFT's curvature along a direction that the optimiser's model gave, so its size is a lower limit. Atoms' moments are Hirshfeld's. Where a molecule has no bound empty level, its LUMO is a state of its box. A d band's centre is taken from 10 eV below the Fermi level to 5 eV above. The dipole is the whole cell's, and is positive where its positive end is on top. Lists of vibrations hold the other atoms still, and so can give a smaller imaginary one. Positions are those of the molecule and the atoms that hold it, with the vacuum along +z."}, "known_errors": ["This method's transition states missed our check against measurements: r²SCAN+rVV10 put 18 of 19, mostly of small molecules on silicon and metals, lower against the gas than experiments do, and was off by 0.38 eV on average (76% of their mean size, or 3.7 decades in a rate at 250 °C), and rev-vdW-DF2 by 0.30 eV (59%). A second check judged r²SCAN+rVV10's mean errors by pass marks that we fixed beforehand. Its measurements are mostly of small molecules, and its desorptions mostly of weakly bound ones, near 200 K. The 55 free-energy barriers to desorption from metals were 22% off, mostly too high, which passes, but is no better than guessing one value for all (rev-vdW-DF2 was 30% off, mostly too low, and misses). Without Au and Ag r²SCAN+rVV10's error is 32%, which would miss. The 31 on bare oxides and graphite were 18% off, which passes (rev-vdW-DF2 was 29% off, and misses). The 20 prefactors of desorption were 1.5 decades off, mostly too high, which only just passes, but is no better than guessing one value for all. The 16 free-energy barriers to a first reaction on metals were 26% off, mostly too low, which misses (rev-vdW-DF2 was 26% off, mostly too low, and misses). The 14 free-energy barriers to a layer's decomposition on metals were 51% off, mostly too high, which misses, and is no better than guessing one value for all (rev-vdW-DF2 was 50% off, and misses). The worst was four times too high, in a perfect layer that left its fragments no free site, and 3 more layers gave no value. The 10 chances that a precursor reacts at a collision were 4.2 decades off, too high in 8, which misses, and is no better than guessing one value for all (rev-vdW-DF2 was 4.0 decades off, too high in 8, and misses). About half of those references are our estimates from the dose that saturates a face, whereas the calculation is for its best site. The 12 chances that H₂ or CH₄ reacts at a collision with a metal were 1.6 decades off, too high in 12, which passes (rev-vdW-DF2 was 1.0 decades off, too high in 10, and passes). The 43 full layers' densities were 27% off, which misses. On metals the outcome was right for 42 of 43 molecules that react on heating, and 18 of 27 that leave whole, which misses. Another 5 of its slowest cases hadn't ended. No rate was checked for a precursor of Mo, Ru or Hf, on a native oxide, or for any precursor on a layer.", "In r²SCAN+rVV10, 39 bound states moved by 0.02 eV on average (1% of the binding), and by 0.2 eV at most. The tops of 34 fastest reactions moved by 0.11 eV (11% of the barrier): four were lower by 0.1 to 0.5 eV, and three were higher, the worst by 0.8 and 1.2 eV. Once a slower reaction's top fell by 0.5 eV, which made it the fastest. Both searches share their potentials and their rules for sites, so they can miss the same path.", "Outside the rates, energies are electronic ones, extrapolated to no smearing, with no zero-point, thermal or entropy terms and no spin–orbit coupling. They hold for this slab and coverage, and the slab's size wasn't varied for this case.", "The face is one ideal slab, without steps, defects or impurities other than any that its description names, and it carries one such molecule in each cell.", "These are calculated steps on ideal slabs, and no forecast of whether or where a film grows, even where the methods agree. A rule that we built on such steps called 22 of 50 published cases of selective deposition rightly (44%), where always saying “no selectivity” gets 25."], "doubts": ["Some of these results are doubtful; see the notes after them."], "binding": {"value": {"quantity": "adsorption energy, which is negative where it binds. With its sign turned it's the barrier to desorption, if none lies in the way of adsorption", "eV": {"r²SCAN+rVV10": -2.51, "optB88-vdW": -1.82, "rev-vdW-DF2": -1.7, "RPBE": 0.29}, "agreement": "The slab's 3 methods with dispersion agree on the sign, and span 0.81 eV, or 32% of r²SCAN+rVV10's value. RPBE, without dispersion, has the opposite sign to r²SCAN+rVV10."}, "relaxed_poses_above_the_lowest_in_r²SCAN+rVV10_eV": "0.00, 0.31, 0.36, 0.38, 0.64, 0.75, 0.81. These are the relaxations' own energies, before any search for a lower magnetic state.", "held_by": "3 bonds between its O and the face's Ru, 1 bond between its Ru and the face's O and 2 hydrogen bonds between its O and the face's H", "shortest_distances_Å": {"its O to the face's Ru": 1.9, "its Ru to the face's O": 2.0, "its O to the face's H": 2.14}, "its_most_stretched_bond": "Ru–O, by 11%", "states": {"the surface alone": {"bonded_neighbours_Å": {"Ru88": "O120 1.92, O98 1.94, O119 2.02, O92 2.08, O127 2.12, Ru55 2.67, Ru56 2.75, Ru51 2.80", "Ru121": "O107 1.90, O93 1.96, O81 2.07, O117 2.11, O87 2.33, Ru67 2.72, Ru62 2.84, Ru61 2.91"}, "bader_charges_e": {"Ru88": 1.38, "Ru121": 1.26}, "moments_muB": {"cell": -3.83, "Ru88": -0.72, "Ru121": -0.17}, "work_function_eV": 5.54, "d_band_centres_from_the_fermi_level_eV": {"Ru88": -1.61, "Ru121": -1.53}, "cell's_moment_by_method_muB": {"r²SCAN+rVV10": 3.8, "rev-vdW-DF2": 0.0, "optB88-vdW": 0.0, "RPBE": 0.4}, "dipole_e_Å": -0.24}, "the free molecule": {"bonded_neighbours_Å": {"Ru133": "O137 1.68, O134 1.68, O136 1.68, O135 1.68", "O134": "Ru133 1.68", "O135": "Ru133 1.68"}, "bader_charges_e": {"Ru133": 2.42, "O134": -0.61, "O135": -0.61}, "homo_lumo_gap_eV": {"r²SCAN+rVV10": 3.5}}, "the bound molecule": {"bonded_neighbours_Å": {"Ru88": "O134 1.90, O98 1.93, O120 1.95, O119 2.04, O92 2.11, Ru55 2.64, Ru56 2.78, Ru51 2.78", "Ru121": "O135 1.90, O107 1.93, O93 1.97, O81 2.01, O117 2.09, O108 2.17", "Ru133": "O137 1.67, O136 1.84, O135 1.85, O134 1.87, O127 2.00", "O134": "Ru133 1.87, Ru88 1.90", "O135": "Ru133 1.85, Ru121 1.90"}, "bader_charges_e": {"Ru88": 1.45, "Ru121": 1.72, "Ru133": 2.16, "O134": -0.8, "O135": -0.83, "sum over the atoms from the gas": -0.79}, "moments_muB": {"cell": -2.43, "Ru88": 0.35, "Ru121": -0.27, "Ru133": -0.02, "O134": 0.06, "O135": -0.12}, "work_function_eV": 5.68, "dipole_e_Å": -0.36}}, "vibrations": {"method": "r²SCAN+rVV10, harmonic, with imaginary wavenumbers written as negative", "moving_atoms": "H2O5Ru", "zero_point_energy_less_the_reactants_eV": 0.04, "wavenumbers_per_cm": [3627, 3559, 1101, 953, 873, 736, 650, 645, 606, 523, 487, 479, 437, 391, 371, 337, 325, 280, 195, 184, 161, 156, 129, 111]}, "positions_Å": "Ru79 3.99 3.18 12.31; O81 8.44 1.07 14.35; Ru88 2.76 -0.18 12.34; O93 6.76 0.51 12.12; O107 5.91 3.00 12.07; O108 8.15 3.95 13.93; O117 8.95 2.27 11.84; Ru121 7.28 2.14 13.11; O127 5.63 -0.44 14.62; Ru133 4.45 1.16 14.86; O134 3.19 -0.05 14.18; O135 6.04 2.05 14.53; O136 3.61 2.60 14.08; O137 4.11 1.26 16.49"}, "notes_on_the_binding": ["In optB88-vdW the atoms' moments differ much from r²SCAN+rVV10's in the surface alone and the bound molecule.", "In rev-vdW-DF2 the atoms' moments differ much from r²SCAN+rVV10's in the surface alone and the bound molecule.", "In RPBE the atoms' moments differ much from r²SCAN+rVV10's in the surface alone and the bound molecule."], "reactions": [{"sort": "addition of the face's O–H to its oxo ligand", "equation": "O–H* + RuO₄ → O–RuO₃(OH)*", "reacting_bonds": {"where_the_path's_search_began": "at an OH bonded to two Ru, with that group's own hydrogen, from a start that also touches an O atom bonded to three Ru", "bonds_to_form": ["H128–O134", "Ru133–O127"], "bonds_to_break": ["O127–H128"], "pairs_that_the_search_drew_together": ["Ru133–O120"]}, "outcome": "One saddle was found on the path. The product has a lower form, which a learned potential found and DFT relaxed, and the way to it wasn't calculated. The reaction energy is that form's.", "doubts": ["Some of these results are doubtful; see the notes after them."], "values": [{"quantity": "barrier, from the bound molecule to the highest saddle", "eV": {"r²SCAN+rVV10": 0.71, "optB88-vdW": 0.72, "rev-vdW-DF2": 0.68, "RPBE": 0.69}, "agreement": "The slab's 3 methods with dispersion span 0.04 eV, or 6% of r²SCAN+rVV10's value."}, {"quantity": "energy of the highest saddle, from the reactants apart", "eV": {"r²SCAN+rVV10": -1.8, "optB88-vdW": -1.1, "rev-vdW-DF2": -1.02, "RPBE": 0.98}, "agreement": "The slab's 3 methods with dispersion agree on the sign, and span 0.78 eV, or 43% of r²SCAN+rVV10's value. RPBE, without dispersion, has the opposite sign to r²SCAN+rVV10."}, {"quantity": "reaction energy with all the products on the surface, from the reactants apart", "eV": {"r²SCAN+rVV10": -3.05, "optB88-vdW": -2.23, "rev-vdW-DF2": -2.04, "RPBE": 0.06}, "agreement": "The slab's 3 methods with dispersion agree on the sign, and span 1.01 eV, or 33% of r²SCAN+rVV10's value. RPBE, without dispersion, has the opposite sign to r²SCAN+rVV10."}], "notes": ["In optB88-vdW the atoms' moments differ much from r²SCAN+rVV10's in the surface before the step, the path's start, the saddle, the path's end and the settled product.", "In rev-vdW-DF2 the atoms' moments differ much from r²SCAN+rVV10's in the surface before the step, the path's start, the saddle, the path's end and the settled product.", "In RPBE the atoms' moments differ much from r²SCAN+rVV10's in the surface before the step, the path's start, the saddle, the path's end and the settled product."], "states": [{"state": "the path's start", "is": "a minimum", "energy_eV": -2.48, "lengths_Å": {"H128–O134": 2.27, "Ru133–O127": 1.98, "O127–H128": 0.97, "Ru133–O120": 2.87}, "bonded_neighbours_Å": {"O120": "Ru88 1.95, Ru56 1.95, Ru79 2.01", "O127": "H128 0.97, Ru133 1.98, Ru82 2.11", "H128": "O127 0.97", "Ru133": "O136 1.66, O137 1.84, O135 1.87, O134 1.88, O127 1.98", "O134": "Ru133 1.88, Ru121 1.92"}, "bader_charges_e": {"O120": -0.94, "O127": -1.02, "H128": 0.61, "Ru133": 2.16, "O134": -0.89, "sum over the atoms from the gas": -0.85}, "moments_muB": {"cell": -3.81, "O120": 0.05, "O127": 0.0, "H128": 0.0, "Ru133": -0.01, "O134": -0.06}, "work_function_eV": 5.74, "dipole_e_Å": -0.41, "other_bonds_since_the_reactants": "Ru62–O107, Ru79–O137, Ru88–O135, O108–Ru121 and Ru121–O134 formed, and Ru62–Ru121, O87–Ru121 and Ru88–O127 parted"}, {"state": "the saddle", "is": "a saddle", "energy_eV": -1.8, "lengths_Å": {"H128–O134": 1.21, "Ru133–O127": 1.92, "O127–H128": 1.24, "Ru133–O120": 2.88}, "angles_deg": {"O127–H128–O134": 133, "H128–O127–Ru133": 78}, "imaginary_wavenumber_per_cm": 1363, "bonded_neighbours_Å": {"O120": "Ru88 1.95, Ru56 1.95, Ru79 2.01", "O127": "H128 1.24, Ru133 1.92, Ru82 2.05", "H128": "O134 1.21, O127 1.24", "Ru133": "O136 1.66, O137 1.84, O135 1.86, O127 1.92, O134 1.97", "O134": "H128 1.21, Ru133 1.97, Ru121 2.01"}, "bader_charges_e": {"O120": -0.93, "O127": -0.95, "H128": 0.6, "Ru133": 2.14, "O134": -0.97, "sum over the atoms from the gas": -0.95}, "moments_muB": {"cell": -2.02, "O120": 0.04, "O127": 0.0, "H128": 0.0, "Ru133": 0.07, "O134": 0.0}, "work_function_eV": 5.78, "dipole_e_Å": -0.44, "other_bonds_since_the_reactants": "Ru62–O107, Ru79–O137, Ru88–O135, O108–Ru121 and Ru121–O134 formed, and Ru55–O92, Ru62–Ru121, O87–Ru121 and Ru88–O127 parted"}, {"state": "the path's end", "is": "a minimum", "energy_eV": -2.59, "lengths_Å": {"H128–O134": 0.97, "Ru133–O127": 1.81, "O127–H128": 2.6, "Ru133–O120": 2.71}, "bonded_neighbours_Å": {"O120": "Ru88 1.95, Ru56 1.96, Ru79 2.02", "O127": "Ru133 1.81, Ru82 1.94", "H128": "O134 0.97", "Ru133": "O136 1.69, O127 1.81, O137 1.82, O135 1.88, O134 2.12", "O134": "H128 0.97, Ru121 2.05, Ru133 2.12"}, "bader_charges_e": {"O120": -0.95, "O127": -0.83, "H128": 0.6, "Ru133": 2.14, "O134": -1.08, "sum over the atoms from the gas": -1.08}, "moments_muB": {"cell": -2.94, "O120": 0.06, "O127": -0.07, "H128": 0.0, "Ru133": -0.79, "O134": -0.02}, "work_function_eV": 5.8, "dipole_e_Å": -0.46, "other_bonds_since_the_reactants": "Ru62–O107, Ru79–O137, Ru88–O135, O108–Ru121 and Ru121–O134 formed, and Ru62–Ru121, O87–Ru121 and Ru88–O127 parted"}, {"state": "the settled product", "bonded_neighbours_Å": {"O120": "Ru88 1.96, Ru56 1.99, Ru79 2.01", "O127": "Ru133 1.91, Ru82 1.97, Ru88 2.22", "H128": "O134 1.01", "Ru133": "O136 1.66, O137 1.87, O135 1.90, O127 1.91, O134 2.01", "O134": "H128 1.01, Ru121 2.00, Ru133 2.01"}, "bader_charges_e": {"O120": -0.96, "O127": -0.9, "H128": 0.63, "Ru133": 2.07, "O134": -1.04}, "moments_muB": {"cell": -0.95, "O120": 0.05, "O127": 0.01, "H128": 0.0, "Ru133": -0.01, "O134": -0.01}, "work_function_eV": 5.7, "dipole_e_Å": -0.36}], "vibrations_at_its_top": {"method": "r²SCAN+rVV10, harmonic, with imaginary wavenumbers written as negative", "moving_atoms": "H2O5Ru", "zero_point_energy_less_the_reactants_eV": -0.09, "wavenumbers_per_cm": [3555, 1833, 1305, 971, 861, 723, 674, 621, 565, 523, 483, 468, 404, 357, 345, 320, 298, 194, 181, 173, 160, 126, 113, -1365]}, "positions_Å": {"the saddle": "Ru56 4.06 0.86 10.11; Ru79 4.00 3.17 12.31; Ru82 6.24 -1.28 12.84; Ru88 2.75 -0.19 12.32; O120 4.10 1.19 12.03; Ru121 7.35 2.16 13.07; O127 5.67 -0.30 14.54; H128 6.39 0.69 14.70; Ru133 4.38 1.08 14.90; O134 6.17 1.89 14.66; O135 3.12 -0.07 14.17; O136 3.98 1.16 16.51; O137 3.74 2.62 14.11", "the settled product": "Ru56 4.04 0.85 10.10; Ru79 3.96 3.19 12.28; Ru82 5.92 -1.18 12.80; Ru88 2.70 -0.12 12.81; O120 3.94 1.19 12.05; Ru121 7.36 2.11 13.00; O127 4.56 -0.40 13.99; H128 6.07 2.98 14.79; Ru133 4.31 1.24 14.93; O134 6.15 1.99 14.60; O135 2.55 0.73 14.43; O136 4.37 1.07 16.57; O137 3.77 2.88 14.22"}, "notes_on_the_results": {"doubts": ["By the path's end, Ru121–O134 formed, and Ru133–O134 parted too. The energies include that.", "The single point of the path's start has a force of 0.43 eV/Å, where the run that made its structure had 0.02.", "The program warned of the electronic state or energy of the path's start (lower energy magnetic state, misaligned moment).", "The program warned of the electronic state or energy of the path's end (changed order)."]}}, {"sort": "scission of its Ru–O bond", "equation": "RuO₄ → RuO₃* + O*", "reacting_bonds": {"where_the_path's_search_began": "with only the ligand brought to a Ru atom bonded to five O", "bonds_to_break": ["Ru133–O137"], "pairs_that_the_search_drew_together": ["O137–Ru88"]}, "outcome": "One saddle was found on the path.", "values": [{"quantity": "barrier, from the bound molecule to the highest saddle", "eV": {"r²SCAN+rVV10": 0.82, "optB88-vdW": 0.63, "rev-vdW-DF2": 0.76, "RPBE": 0.38}, "agreement": "The slab's 3 methods with dispersion span 0.19 eV, or 23% of r²SCAN+rVV10's value."}, {"quantity": "energy of the highest saddle, from the reactants apart", "eV": {"r²SCAN+rVV10": -1.69, "optB88-vdW": -1.2, "rev-vdW-DF2": -0.94, "RPBE": 0.66}, "agreement": "The slab's 3 methods with dispersion agree on the sign, and span 0.75 eV, or 44% of r²SCAN+rVV10's value. RPBE, without dispersion, has the opposite sign to r²SCAN+rVV10."}, {"quantity": "reaction energy with all the products on the surface, from the reactants apart", "eV": {"r²SCAN+rVV10": -1.85, "optB88-vdW": -1.45, "rev-vdW-DF2": -1.21, "RPBE": 0.4}, "agreement": "The slab's 3 methods with dispersion agree on the sign, and span 0.64 eV, or 35% of r²SCAN+rVV10's value. RPBE, without dispersion, has the opposite sign to r²SCAN+rVV10."}], "notes": ["In optB88-vdW the atoms' moments differ much from r²SCAN+rVV10's in the surface before the step, the path's start, the saddle and the path's end.", "In rev-vdW-DF2 the atoms' moments differ much from r²SCAN+rVV10's in the surface before the step, the path's start, the saddle and the path's end.", "In RPBE the atoms' moments differ much from r²SCAN+rVV10's in the surface before the step, the path's start, the saddle and the path's end."], "states": [{"state": "the saddle", "is": "a saddle", "energy_eV": -1.69, "lengths_Å": {"Ru133–O137": 2.57, "O137–Ru88": 1.89}, "imaginary_wavenumber_per_cm": 126, "bonded_neighbours_Å": {"Ru88": "O137 1.89, O136 1.90, O120 2.00, O92 2.02, O119 2.03, O127 2.05", "Ru133": "O134 1.68, O135 1.82, O136 1.85, O130 2.03", "O137": "Ru88 1.89, Ru85 2.03"}, "bader_charges_e": {"Ru88": 1.86, "Ru133": 1.94, "O137": -0.86, "sum over the atoms from the gas": -1.17}, "moments_muB": {"cell": -4.56, "Ru88": -1.22, "Ru133": -0.68, "O137": -0.22}, "work_function_eV": 5.7, "dipole_e_Å": -0.37, "other_bonds_since_the_reactants": "Ru55–O119, Ru85–O137, Ru88–O136, Ru109–O135 and O130–Ru133 formed, and Ru51–Ru88, Ru55–Ru88, Ru55–O92, Ru56–Ru88 and Ru88–O98 parted"}, {"state": "the path's end", "is": "a minimum", "energy_eV": -1.85, "lengths_Å": {"Ru133–O137": 2.95, "O137–Ru88": 1.85}, "bonded_neighbours_Å": {"Ru88": "O137 1.85, O136 1.89, O119 2.02, O120 2.03, O92 2.06, O127 2.06", "Ru133": "O134 1.66, O135 1.80, O136 1.85, O130 2.06", "O137": "Ru88 1.85, Ru85 1.95"}, "bader_charges_e": {"Ru88": 1.88, "Ru133": 1.88, "O137": -0.8, "sum over the atoms from the gas": -1.19}, "moments_muB": {"cell": -2.74, "Ru88": -1.15, "Ru133": 0.51, "O137": -0.2}, "work_function_eV": 5.65, "dipole_e_Å": -0.33, "other_bonds_since_the_reactants": "Ru55–O119, Ru85–O137, Ru88–O136, Ru109–O135 and O130–Ru133 formed, and Ru51–Ru88, Ru55–Ru88, Ru55–O92, Ru56–Ru88 and Ru88–O98 parted"}]}, {"sort": "transfer of the hydrogen of the face's O–H to its oxo ligand", "equation": "O–H* + RuO₄ → O* and (RuO₄·H)*", "reacting_bonds": {"where_the_path's_search_began": "at an OH bonded to two Ru, with that group's own hydrogen", "bonds_to_form": ["H126–O136"], "bonds_to_break": ["O123–H126"]}, "outcome": "One saddle was found on the path. DFT relaxed another start to a lower form of the product than the path's end, and that gives the reaction energy. No way to it was joined.", "doubts": ["Some of these results are doubtful; see the notes after them."], "values": [{"quantity": "barrier, from the bound molecule to the highest saddle", "eV": {"r²SCAN+rVV10": 1.01, "optB88-vdW": 0.93, "rev-vdW-DF2": 0.95, "RPBE": 1.31}, "agreement": "The slab's 3 methods with dispersion span 0.08 eV, or 8% of r²SCAN+rVV10's value."}, {"quantity": "energy of the highest saddle, from the reactants apart", "eV": {"r²SCAN+rVV10": -1.5, "optB88-vdW": -0.89, "rev-vdW-DF2": -0.75, "RPBE": 1.59}, "agreement": "The slab's 3 methods with dispersion agree on the sign, and span 0.75 eV, or 50% of r²SCAN+rVV10's value. RPBE, without dispersion, has the opposite sign to r²SCAN+rVV10."}, {"quantity": "reaction energy with all the products on the surface, from the reactants apart", "eV": {"r²SCAN+rVV10": -1.87, "optB88-vdW": -0.97, "rev-vdW-DF2": -0.78, "RPBE": 1.53}, "agreement": "The slab's 3 methods with dispersion agree on the sign, and span 1.09 eV, or 58% of r²SCAN+rVV10's value. RPBE, without dispersion, has the opposite sign to r²SCAN+rVV10."}], "notes": ["optB88-vdW's values are less sure, since the program warned of the saddle (changed order).", "In optB88-vdW the atoms' moments differ much from r²SCAN+rVV10's in the surface before the step, the path's start, the saddle, the path's end and the products together on the surface.", "In rev-vdW-DF2 the atoms' moments differ much from r²SCAN+rVV10's in the surface before the step, the path's start, the saddle, the path's end and the products together on the surface.", "In RPBE the atoms' moments differ much from r²SCAN+rVV10's in the surface before the step, the path's start, the saddle, the path's end and the products together on the surface."], "states": [{"state": "the saddle", "is": "a saddle", "energy_eV": -1.5, "lengths_Å": {"H126–O136": 1.22, "O123–H126": 1.22}, "angles_deg": {"O123–H126–O136": 170}, "imaginary_wavenumber_per_cm": 1142, "bonded_neighbours_Å": {"O123": "H126 1.22, Ru106 1.96, Ru100 2.00", "H126": "O136 1.22, O123 1.22", "O136": "H126 1.22, Ru133 1.89, Ru76 2.07"}, "bader_charges_e": {"O123": -0.97, "H126": 0.63, "O136": -0.97, "sum over the atoms from the gas": -1.15}, "moments_muB": {"cell": -5.13, "O123": -0.04, "H126": 0.0, "O136": 0.05}, "work_function_eV": 5.94, "dipole_e_Å": -0.58, "other_bonds_since_the_reactants": "Ru76–O136, O78–Ru133, Ru91–O135, O108–Ru121, Ru109–O134, Ru118–O135 and O130–Ru133 formed, and O87–Ru121 parted"}, {"state": "the products together on the surface", "bonded_neighbours_Å": {"O123": "Ru106 1.84, Ru100 1.94", "H126": "O136 0.97", "O136": "H126 0.97, Ru133 2.05, Ru109 2.17"}, "bader_charges_e": {"O123": -0.81, "H126": 0.62, "O136": -1.07}, "moments_muB": {"cell": -1.94, "O123": 0.24, "H126": 0.01, "O136": 0.04}, "work_function_eV": 5.94, "dipole_e_Å": -0.58}], "notes_on_the_results": {"doubts": ["By the path's start, O108–Ru121 formed too. The energies include that."]}}], "rates": {"about": "Rates are by transition-state theory, from each named method's energies on r²SCAN+rVV10's structures, with a value for each temperature. The spread is the range of the methods' logarithms. rev-vdW-DF2 and optB88-vdW are close kin, so their agreement shows little. Gases are ideal, with their translation, rigid rotation, symmetry number and spin. Calculated vibrations are r²SCAN+rVV10's harmonic ones, of the whole molecule and of the surface's light atoms that it engages. A small imaginary one counts as real, and any under 50 cm⁻¹ is raised to that. Estimated vibrations come from a rule of ours, which turns a gas's rigid motions into soft vibrations and is fitted to calculated ones, so their prefactors are only typical ones. On 919 calculated states, most of them outside that fit, it misses the free energy's thermal part by 12% on average (about 13-fold in a rate at 280 °C), and by far more with bulky ligands, so it's shifted to match a like calculated state where there is one. Every site is taken to cover 0.2 nm², to match the calculated one, to ignore its neighbours and to trap each molecule that strikes it while it's empty. Desorption follows from that by detailed balance. “At once” marks a constant over kT/h, about 10¹³ s⁻¹, where this theory fails and no spread is given. A reaction's rate is how fast an unreacted site is converted for good, if that were its only reaction. A product can fall back until its by-product leaves, or until a further step uses it up, which is assumed to take a second. Only the time that a site spends unreacted is counted, so a rate can exceed that step's. The rate includes the wait for a molecule, so it can't exceed the collisions, and methods that all reach that limit may still differ on the barrier. Tunnelling, other conformers and a weakly bound molecule's free gliding are left out, so the spread isn't the whole error. These are single steps on an ideal face, and not rates of growth.", "celsius": [150, 250, 350, 450], "gas_pressure_Pa": 10, "log10_collisions_with_a_site_per_second": [4.3, 4.3, 4.2, 4.2], "the_whole_molecule": {"vibrations": "calculated", "entropy_of_adsorption_J_per_mol_K_at_250_C_and_1_bar": -191, "desorption": {"log10_prefactor_per_second_at_250_C": 18.0, "arrhenius_activation_energy_eV_at_250_C": {"r²SCAN+rVV10": 2.42, "rev-vdW-DF2": 1.61, "optB88-vdW": 1.73}, "log10_rate_constant_per_second": {"r²SCAN+rVV10": [-10.8, -5.3, -1.6, 1.1], "rev-vdW-DF2": [-1.2, 2.5, 5.0, 6.7], "optB88-vdW": [-2.6, 1.3, 4.0, 5.9], "spread": [9.6, 7.8, 6.6, 5.6]}}, "log10_share_of_sites_taken_if_it_did_not_react": {"r²SCAN+rVV10": [0.0, 0.0, 0.0, 0.0], "rev-vdW-DF2": [0.0, 0.0, -0.8, -2.6], "optB88-vdW": [0.0, 0.0, -0.2, -1.7], "spread": [0.0, 0.0, 0.8, 2.6]}}, "reactions": [{"equation": "O–H* + RuO₄ → O–RuO₃(OH)*", "note": "By r²SCAN+rVV10 at 350 °C its product mostly falls back, so its rate rests on the assumed further step, and would be higher if that is quicker.", "vibrations": "calculated", "over_its_transition_state_from_the_bound_molecule": {"log10_prefactor_per_second_at_250_C": 13.1, "arrhenius_activation_energy_eV_at_250_C": {"r²SCAN+rVV10": 0.61, "rev-vdW-DF2": 0.58, "optB88-vdW": 0.61}, "log10_rate_constant_per_second": {"r²SCAN+rVV10": [5.8, 7.2, 8.2, 8.8], "rev-vdW-DF2": [6.2, 7.5, 8.4, 9.0], "optB88-vdW": [5.8, 7.2, 8.1, 8.8], "spread": [0.4, 0.3, 0.3, 0.2]}}, "log10_reverse_rate_constant_per_second": {"r²SCAN+rVV10": [-0.1, 2.5, 4.3, 5.6], "rev-vdW-DF2": [2.6, 4.7, 6.2, 7.2], "optB88-vdW": [1.4, 3.8, 5.4, 6.5], "spread": [2.7, 2.2, 1.9, 1.6]}, "log10_rate_of_first_reaching_its_product_per_site_per_second": {"r²SCAN+rVV10": [4.3, 4.3, 4.2, 4.2], "rev-vdW-DF2": [4.3, 4.3, 4.2, 4.2], "optB88-vdW": [4.3, 4.3, 4.2, 4.2], "spread": [0.0, 0.0, 0.0, 0.0]}, "log10_rate_per_site_per_second_if_it_were_the_only_reaction": {"r²SCAN+rVV10": [4.3, 4.1, 3.7, 3.2], "rev-vdW-DF2": [3.5, 2.7, 1.4, -0.8], "optB88-vdW": [4.0, 3.4, 2.5, 0.5], "spread": [0.8, 1.4, 2.3, 4.0]}}, {"equation": "RuO₄ → RuO₃* + O*", "note": "By r²SCAN+rVV10 at 150 °C its product mostly falls back, so its rate rests on the assumed further step, and would be higher if that is quicker.", "vibrations": "calculated and estimated", "over_its_transition_state_from_the_bound_molecule": {"log10_prefactor_per_second_at_250_C": 13.6, "log10_rate_constant_per_second": {"r²SCAN+rVV10": [4.0, 5.8, 7.1, 8.0], "rev-vdW-DF2": [4.7, 6.4, 7.5, 8.4], "optB88-vdW": [6.3, 7.7, 8.6, 9.3], "spread": [2.3, 1.9, 1.5, 1.3]}}, "log10_rate_per_site_per_second_if_it_were_the_only_reaction": {"r²SCAN+rVV10": [-8.4, -6.9, -5.9, -5.2], "rev-vdW-DF2": [-6.4, -5.3, -5.4, -6.6], "optB88-vdW": [-4.9, -4.1, -3.7, -4.9], "spread": [3.5, 2.8, 2.2, 1.7]}}, {"equation": "O–H* + RuO₄ → O* and (RuO₄·H)*", "note": "By r²SCAN+rVV10 at 150 °C its product mostly falls back, so its rate rests on the assumed further step, and would be higher if that is quicker.", "vibrations": "calculated", "over_its_transition_state_from_the_bound_molecule": {"log10_prefactor_per_second_at_250_C": 13.0, "log10_rate_constant_per_second": {"r²SCAN+rVV10": [2.7, 4.6, 6.0, 7.0], "rev-vdW-DF2": [3.4, 5.2, 6.5, 7.4], "optB88-vdW": [3.6, 5.4, 6.6, 7.5], "spread": [0.9, 0.8, 0.6, 0.5]}}, "log10_rate_per_site_per_second_if_it_were_the_only_reaction": {"r²SCAN+rVV10": [-6.7, -5.4, -4.4, -3.7], "rev-vdW-DF2": [-10.1, -8.1, -7.5, -8.3], "optB88-vdW": [-9.3, -7.5, -6.4, -7.0], "spread": [3.4, 2.7, 3.1, 4.6]}}]}, "notes_on_the_results": {"doubts": ["This is one patch of 1.6 nm², whose sites differ from each other and from other patches', and it has many forms of much the same energy. Its thickness and oxygen content were set, and not calculated. In r²SCAN+rVV10 some of its Ru have weak moments, which weren't checked against a measurement.", "The face has rearranged under the bound molecule, in that 2 of its Ru–O bonds parted. The binding includes that, and no barrier to it was searched for.", "The single point of the bound molecule has a force of 0.11 eV/Å, where the run that made its structure had 0.02.", "The program warned of the electronic state or energy of the bound molecule (lower energy magnetic state, misaligned moment)."]}, "run_times": ["placing of the adsorbate's starts, by geometry alone: 3 s on 4 vCPUs (AMD EPYC).", "relaxations with a learned potential, and not DFT, 2 runs (137 atoms): 2 to 29 s each on one shared H100.", "anneals by molecular dynamics, and relaxations with a learned potential, and not DFT, 4 runs (137 atoms): 31 to 83 s each on one shared H100.", "search for poses with the learned potential PET-MAD-S 1.6.0 and D3 (137 atoms): 1,351 s on 16 vCPUs (AMD EPYC).", "search for poses with the learned potential PET-OMat-S 1.0.0 and D3 (137 atoms): 1,511 s on 16 vCPUs (AMD EPYC).", "r²SCAN+rVV10 relaxation, with the learned potential PET-MAD choosing the steps, 9 runs (132 to 137 atoms): 920 to 5,103 s each on 16 vCPUs (AMD EPYC, Intel Xeon).", "r²SCAN+rVV10 single point, with a search for lower electronic states, 20 runs (132 to 137 atoms): 769 to 6,096 s each on 16 vCPUs (AMD EPYC, Intel Xeon).", "r²SCAN+rVV10 relaxation of a molecule in the DFT code, with the learned potential PET-MAD choosing the steps (5 atoms): 27 s on 8 vCPUs (AMD EPYC).", "r²SCAN+rVV10 single point of a molecule in the DFT code, with a search for lower electronic states (5 atoms): 35 s on 8 vCPUs (AMD EPYC).", "r²SCAN+rVV10 relaxation, with the learned potential PET-MAD choosing the steps, 2 runs (137 atoms): 93 to 147 s each on one H200.", "r²SCAN+rVV10 relaxation, with the learned potential PET-MAD choosing the steps, 5 runs (132 to 137 atoms): 95 to 200 s each on one H100.", "search for the step's paths with the learned potential PET-MAD and D3(BJ), 3 runs (137 atoms): 2,879 to 3,556 s each on 16 vCPUs (AMD EPYC, Intel Xeon).", "r²SCAN+rVV10 search for saddles and their ends in the DFT code, with the learned potential PET-MAD choosing the steps, 6 runs (137 atoms): 216 to 477 s each on one H100.", "rev-vdW-DF2 single point, with a search for lower electronic states, 4 runs (132 to 137 atoms): 634 to 1,236 s each on 16 vCPUs (AMD EPYC, Intel Xeon).", "optB88-vdW single point, with a search for lower electronic states, 4 runs (132 to 137 atoms): 629 to 1,308 s each on 16 vCPUs (AMD EPYC, Intel Xeon).", "RPBE single point, with a search for lower electronic states, 4 runs (132 to 137 atoms): 518 to 1,142 s each on 16 vCPUs (AMD EPYC, Intel Xeon).", "rev-vdW-DF2 single point of a molecule in the DFT code, with a search for lower electronic states (5 atoms): 14 s on 8 vCPUs (AMD EPYC).", "optB88-vdW single point of a molecule in the DFT code, with a search for lower electronic states (5 atoms): 13 s on 8 vCPUs (AMD EPYC).", "RPBE single point of a molecule in the DFT code, with a search for lower electronic states (5 atoms): 11 s on 8 vCPUs (AMD EPYC).", "rev-vdW-DF2 single points on 3 structures in the DFT code, with a search for lower electronic states, 3 runs (137 atoms): 3,269 to 6,141 s each on 16 vCPUs (AMD EPYC, Intel Xeon).", "optB88-vdW single points on 3 structures in the DFT code, with a search for lower electronic states, 3 runs (137 atoms): 1,582 to 8,782 s each on 16 vCPUs (AMD EPYC, Intel Xeon).", "RPBE single points on 3 structures in the DFT code, with a search for lower electronic states, 3 runs (137 atoms): 2,380 to 5,565 s each on 16 vCPUs (AMD EPYC, Intel Xeon).", "r²SCAN+rVV10 force constants by finite differences in the DFT code, 9 runs (132 to 137 atoms): 1,985 to 14,631 s each on 16 vCPUs (AMD EPYC, Intel Xeon).", "r²SCAN+rVV10 force constants by finite differences in the DFT code (5 atoms): 96 s on 8 vCPUs (AMD EPYC)."]}